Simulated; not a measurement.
{"series": "exchange with a surface group, as the crystal changes (reaction: In(CH₃)₃(g) + H* → In(CH₃)₂* + CH₄(g); face: (001)-2×2; cover of the other sites: H; at a surface P atom)", "what_changes": "the crystal", "about": "These values are gathered from the members' own records, and the series may have further members that aren't given here. A pair of members is compared in the methods that have both. The methods disagree on it if two put it in opposite orders, each by more than any stated margin, and it's otherwise too close to tell if one is within that margin. Signs are counted likewise. A percentage is null where the mean size is within the margin. Agreement between methods doesn't show that they're right.", "quantities": [{"quantity": "the barrier from the lowest earlier minimum on the surface to the saddle, in eV", "methods_and_checks": ["Plane-wave PAW DFT on slabs in the DFT code, with no zero-point terms. A learned potential proposed the structures, r²SCAN+rVV10 converged them, and any other method is a single point on those. This sort of step hasn't been checked against measurements. Where 17 of our saddles' energies from the gas were set against experiments, mostly for small molecules on silicon and metals, r²SCAN+rVV10 was off by 0.38 eV on average (70% of their mean size), and too low in 16. On the same structures the error was 0.30 eV (55%) in rev-vdW-DF2, 0.28 eV (51%) in RPBE. RPBE has no dispersion term, so can put a state that dispersion binds, as it does a large adsorbed molecule, far too high. The methods' agreement is therefore also counted without it."], "members": [{"member": "GaP", "r²SCAN+rVV10": 0.79, "HSE06-D3(BJ)": 0.87, "rev-vdW-DF2": 0.77, "RPBE": 0.53, "ωB97M-V": 1.13}, {"member": "InP", "r²SCAN+rVV10": 0.84, "HSE06-D3(BJ)": 0.9, "rev-vdW-DF2": 0.79, "RPBE": 0.6, "ωB97M-V": 1.17}, {"member": "In₀.₅Ga₀.₅P", "r²SCAN+rVV10": 0.81, "HSE06-D3(BJ)": 0.86, "rev-vdW-DF2": 0.77, "RPBE": 0.58, "ωB97M-V": 1.12}], "agreement": {"margin": 0.03, "all methods but RPBE": {"on_each_member's_sign": {"agree": 3, "disagree": 0}, "on_each_pair's_order": {"agree": 0, "disagree": 0, "too_close_to_tell": 3}}, "all methods": {"on_each_member's_sign": {"agree": 3, "disagree": 0}, "on_each_pair's_order": {"agree": 0, "disagree": 0, "too_close_to_tell": 3}}, "HSE06-D3(BJ) against r²SCAN+rVV10": {"on_each_member's_sign": {"agree": 3, "disagree": 0}, "on_each_pair's_order": {"agree": 0, "disagree": 0, "too_close_to_tell": 3}, "mean_difference": 0.0633, "mean_absolute_difference_as_percent_of_the_mean_size": 7.8, "mean_absolute_difference_in_changes_between_members_as_percent_of_their_mean_size": 60.0}, "rev-vdW-DF2 against r²SCAN+rVV10": {"on_each_member's_sign": {"agree": 3, "disagree": 0}, "on_each_pair's_order": {"agree": 0, "disagree": 0, "too_close_to_tell": 3}, "mean_difference": -0.0367, "mean_absolute_difference_as_percent_of_the_mean_size": 4.5, "mean_absolute_difference_in_changes_between_members_as_percent_of_their_mean_size": 60.0}, "ωB97M-V against r²SCAN+rVV10": {"on_each_member's_sign": {"agree": 3, "disagree": 0}, "on_each_pair's_order": {"agree": 1, "disagree": 0, "too_close_to_tell": 2}, "mean_difference": 0.327, "mean_absolute_difference_as_percent_of_the_mean_size": 40.2, "mean_absolute_difference_in_changes_between_members_as_percent_of_their_mean_size": 60.0}, "RPBE against r²SCAN+rVV10": {"on_each_member's_sign": {"agree": 3, "disagree": 0}, "on_each_pair's_order": {"agree": 1, "disagree": 0, "too_close_to_tell": 2}, "mean_difference": -0.243, "mean_absolute_difference_as_percent_of_the_mean_size": 29.9, "mean_absolute_difference_in_changes_between_members_as_percent_of_their_mean_size": 60.0}}}, {"quantity": "the largest rise on the whole way from the reactants to the products, any desorption included, in eV", "methods_and_checks": ["Plane-wave PAW DFT on slabs in the DFT code, with no zero-point terms. A learned potential proposed the structures, r²SCAN+rVV10 converged them, and any other method is a single point on those. This sort of step hasn't been checked against measurements. Where 17 of our saddles' energies from the gas were set against experiments, mostly for small molecules on silicon and metals, r²SCAN+rVV10 was off by 0.38 eV on average (70% of their mean size), and too low in 16. On the same structures the error was 0.30 eV (55%) in rev-vdW-DF2, 0.28 eV (51%) in RPBE. RPBE has no dispersion term, so can put a state that dispersion binds, as it does a large adsorbed molecule, far too high. The methods' agreement is therefore also counted without it."], "members": [{"member": "GaP", "r²SCAN+rVV10": 0.79, "HSE06-D3(BJ)": 0.87, "rev-vdW-DF2": 0.77, "RPBE": 0.64, "ωB97M-V": 1.13}, {"member": "InP", "r²SCAN+rVV10": 0.84, "HSE06-D3(BJ)": 0.9, "rev-vdW-DF2": 0.79, "RPBE": 0.6, "ωB97M-V": 1.17}, {"member": "In₀.₅Ga₀.₅P", "r²SCAN+rVV10": 0.81, "HSE06-D3(BJ)": 0.86, "rev-vdW-DF2": 0.77, "RPBE": 0.63, "ωB97M-V": 1.12}], "agreement": {"margin": 0.03, "all methods but RPBE": {"on_each_member's_sign": {"agree": 3, "disagree": 0}, "on_each_pair's_order": {"agree": 0, "disagree": 0, "too_close_to_tell": 3}}, "all methods": {"on_each_member's_sign": {"agree": 3, "disagree": 0}, "on_each_pair's_order": {"agree": 0, "disagree": 1, "too_close_to_tell": 2}}, "HSE06-D3(BJ) against r²SCAN+rVV10": {"on_each_member's_sign": {"agree": 3, "disagree": 0}, "on_each_pair's_order": {"agree": 0, "disagree": 0, "too_close_to_tell": 3}, "mean_difference": 0.0633, "mean_absolute_difference_as_percent_of_the_mean_size": 7.8, "mean_absolute_difference_in_changes_between_members_as_percent_of_their_mean_size": 60.0}, "rev-vdW-DF2 against r²SCAN+rVV10": {"on_each_member's_sign": {"agree": 3, "disagree": 0}, "on_each_pair's_order": {"agree": 0, "disagree": 0, "too_close_to_tell": 3}, "mean_difference": -0.0367, "mean_absolute_difference_as_percent_of_the_mean_size": 4.5, "mean_absolute_difference_in_changes_between_members_as_percent_of_their_mean_size": 60.0}, "ωB97M-V against r²SCAN+rVV10": {"on_each_member's_sign": {"agree": 3, "disagree": 0}, "on_each_pair's_order": {"agree": 1, "disagree": 0, "too_close_to_tell": 2}, "mean_difference": 0.327, "mean_absolute_difference_as_percent_of_the_mean_size": 40.2, "mean_absolute_difference_in_changes_between_members_as_percent_of_their_mean_size": 60.0}, "RPBE against r²SCAN+rVV10": {"on_each_member's_sign": {"agree": 3, "disagree": 0}, "on_each_pair's_order": {"agree": 0, "disagree": 1, "too_close_to_tell": 2}, "mean_difference": -0.19, "mean_absolute_difference_as_percent_of_the_mean_size": 23.4, "mean_absolute_difference_in_changes_between_members_as_percent_of_their_mean_size": 180.0}}}, {"quantity": "the saddle's energy from the gas, in eV", "methods_and_checks": ["Plane-wave PAW DFT on slabs in the DFT code, with no zero-point terms. A learned potential proposed the structures, r²SCAN+rVV10 converged them, and any other method is a single point on those. This sort of step hasn't been checked against measurements. Where 17 of our saddles' energies from the gas were set against experiments, mostly for small molecules on silicon and metals, r²SCAN+rVV10 was off by 0.38 eV on average (70% of their mean size), and too low in 16. On the same structures the error was 0.30 eV (55%) in rev-vdW-DF2, 0.28 eV (51%) in RPBE. RPBE has no dispersion term, so can put a state that dispersion binds, as it does a large adsorbed molecule, far too high. The methods' agreement is therefore also counted without it."], "members": [{"member": "GaP", "r²SCAN+rVV10": -0.16, "HSE06-D3(BJ)": -0.27, "rev-vdW-DF2": -0.06, "RPBE": 0.64, "ωB97M-V": 0.14}, {"member": "InP", "r²SCAN+rVV10": -0.17, "HSE06-D3(BJ)": -0.27, "rev-vdW-DF2": -0.06, "RPBE": 0.61, "ωB97M-V": 0.13}, {"member": "In₀.₅Ga₀.₅P", "r²SCAN+rVV10": -0.23, "HSE06-D3(BJ)": -0.36, "rev-vdW-DF2": -0.12, "RPBE": 0.63, "ωB97M-V": 0.05}], "agreement": {"margin": 0.03, "all methods but RPBE": {"on_each_member's_sign": {"agree": 0, "disagree": 3}, "on_each_pair's_order": {"agree": 2, "disagree": 0, "too_close_to_tell": 1}}, "all methods": {"on_each_member's_sign": {"agree": 0, "disagree": 3}, "on_each_pair's_order": {"agree": 0, "disagree": 0, "too_close_to_tell": 3}}, "HSE06-D3(BJ) against r²SCAN+rVV10": {"on_each_member's_sign": {"agree": 3, "disagree": 0}, "on_each_pair's_order": {"agree": 2, "disagree": 0, "too_close_to_tell": 1}, "mean_difference": -0.113, "mean_absolute_difference_as_percent_of_the_mean_size": 60.7, "mean_absolute_difference_in_changes_between_members_as_percent_of_their_mean_size": 42.9}, "rev-vdW-DF2 against r²SCAN+rVV10": {"on_each_member's_sign": {"agree": 3, "disagree": 0}, "on_each_pair's_order": {"agree": 2, "disagree": 0, "too_close_to_tell": 1}, "mean_difference": 0.107, "mean_absolute_difference_as_percent_of_the_mean_size": 57.1, "mean_absolute_difference_in_changes_between_members_as_percent_of_their_mean_size": 14.3}, "ωB97M-V against r²SCAN+rVV10": {"on_each_member's_sign": {"agree": 0, "disagree": 3}, "on_each_pair's_order": {"agree": 2, "disagree": 0, "too_close_to_tell": 1}, "mean_difference": 0.293, "mean_absolute_difference_as_percent_of_the_mean_size": 157.1, "mean_absolute_difference_in_changes_between_members_as_percent_of_their_mean_size": 28.6}, "RPBE against r²SCAN+rVV10": {"on_each_member's_sign": {"agree": 0, "disagree": 3}, "on_each_pair's_order": {"agree": 0, "disagree": 0, "too_close_to_tell": 3}, "mean_difference": 0.813, "mean_absolute_difference_as_percent_of_the_mean_size": 435.7, "mean_absolute_difference_in_changes_between_members_as_percent_of_their_mean_size": 114.3}}}, {"quantity": "the adsorption energy, in eV", "methods_and_checks": ["Plane-wave PAW DFT on slabs in the DFT code, with no zero-point terms. A learned potential proposed the structures, r²SCAN+rVV10 converged them, and any other method is a single point on those. This sort of step hasn't been checked against measurements. Where 17 of our saddles' energies from the gas were set against experiments, mostly for small molecules on silicon and metals, r²SCAN+rVV10 was off by 0.38 eV on average (70% of their mean size), and too low in 16. On the same structures the error was 0.30 eV (55%) in rev-vdW-DF2, 0.28 eV (51%) in RPBE. RPBE has no dispersion term, so can put a state that dispersion binds, as it does a large adsorbed molecule, far too high. The methods' agreement is therefore also counted without it."], "members": [{"member": "GaP", "r²SCAN+rVV10": -0.95, "HSE06-D3(BJ)": -1.14, "rev-vdW-DF2": -0.83, "RPBE": 0.11, "ωB97M-V": -0.99}, {"member": "InP", "r²SCAN+rVV10": -1.01, "HSE06-D3(BJ)": -1.16, "rev-vdW-DF2": -0.85, "RPBE": 0.0, "ωB97M-V": -1.03}, {"member": "In₀.₅Ga₀.₅P", "r²SCAN+rVV10": -1.04, "HSE06-D3(BJ)": -1.22, "rev-vdW-DF2": -0.89, "RPBE": 0.06, "ωB97M-V": -1.07}], "agreement": {"margin": 0.03, "all methods but RPBE": {"on_each_member's_sign": {"agree": 3, "disagree": 0}, "on_each_pair's_order": {"agree": 1, "disagree": 0, "too_close_to_tell": 2}}, "all methods": {"on_each_member's_sign": {"agree": 0, "disagree": 2, "too_close_to_tell": 1}, "on_each_pair's_order": {"agree": 1, "disagree": 1, "too_close_to_tell": 1}}, "HSE06-D3(BJ) against r²SCAN+rVV10": {"on_each_member's_sign": {"agree": 3, "disagree": 0}, "on_each_pair's_order": {"agree": 1, "disagree": 0, "too_close_to_tell": 2}, "mean_difference": -0.173, "mean_absolute_difference_as_percent_of_the_mean_size": 17.3, "mean_absolute_difference_in_changes_between_members_as_percent_of_their_mean_size": 44.4}, "rev-vdW-DF2 against r²SCAN+rVV10": {"on_each_member's_sign": {"agree": 3, "disagree": 0}, "on_each_pair's_order": {"agree": 1, "disagree": 0, "too_close_to_tell": 2}, "mean_difference": 0.143, "mean_absolute_difference_as_percent_of_the_mean_size": 14.3, "mean_absolute_difference_in_changes_between_members_as_percent_of_their_mean_size": 44.4}, "ωB97M-V against r²SCAN+rVV10": {"on_each_member's_sign": {"agree": 3, "disagree": 0}, "on_each_pair's_order": {"agree": 2, "disagree": 0, "too_close_to_tell": 1}, "mean_difference": -0.03, "mean_absolute_difference_as_percent_of_the_mean_size": 3.0, "mean_absolute_difference_in_changes_between_members_as_percent_of_their_mean_size": 22.2}, "RPBE against r²SCAN+rVV10": {"on_each_member's_sign": {"agree": 0, "disagree": 2, "too_close_to_tell": 1}, "on_each_pair's_order": {"agree": 2, "disagree": 0, "too_close_to_tell": 1}, "mean_difference": 1.06, "mean_absolute_difference_as_percent_of_the_mean_size": 105.7, "mean_absolute_difference_in_changes_between_members_as_percent_of_their_mean_size": 100.0}}}, {"quantity": "the reaction energy, in eV", "methods_and_checks": ["Plane-wave PAW DFT on slabs in the DFT code, with no zero-point terms. A learned potential proposed the structures, r²SCAN+rVV10 converged them, and any other method is a single point on those. This sort of step hasn't been checked against measurements. Where 17 of our saddles' energies from the gas were set against experiments, mostly for small molecules on silicon and metals, r²SCAN+rVV10 was off by 0.38 eV on average (70% of their mean size), and too low in 16. On the same structures the error was 0.30 eV (55%) in rev-vdW-DF2, 0.28 eV (51%) in RPBE. RPBE has no dispersion term, so can put a state that dispersion binds, as it does a large adsorbed molecule, far too high. The methods' agreement is therefore also counted without it."], "members": [{"member": "GaP", "note": "In RPBE another of its products lies lower.", "r²SCAN+rVV10": -1.74, "HSE06-D3(BJ)": -1.87, "rev-vdW-DF2": -1.63, "RPBE": -1.07, "ωB97M-V": -1.62}, {"member": "InP", "note": "In RPBE another of its products lies lower.", "r²SCAN+rVV10": -1.75, "HSE06-D3(BJ)": -1.84, "rev-vdW-DF2": -1.63, "RPBE": -1.08, "ωB97M-V": -1.59}, {"member": "In₀.₅Ga₀.₅P", "r²SCAN+rVV10": -1.88, "HSE06-D3(BJ)": -2.0, "rev-vdW-DF2": -1.75, "RPBE": -1.23, "ωB97M-V": -1.74}], "agreement": {"margin": 0.03, "all methods but RPBE": {"on_each_member's_sign": {"agree": 3, "disagree": 0}, "on_each_pair's_order": {"agree": 2, "disagree": 0, "too_close_to_tell": 1}}, "all methods": {"on_each_member's_sign": {"agree": 3, "disagree": 0}, "on_each_pair's_order": {"agree": 2, "disagree": 0, "too_close_to_tell": 1}}, "HSE06-D3(BJ) against r²SCAN+rVV10": {"on_each_member's_sign": {"agree": 3, "disagree": 0}, "on_each_pair's_order": {"agree": 2, "disagree": 0, "too_close_to_tell": 1}, "mean_difference": -0.113, "mean_absolute_difference_as_percent_of_the_mean_size": 6.3, "mean_absolute_difference_in_changes_between_members_as_percent_of_their_mean_size": 28.6}, "rev-vdW-DF2 against r²SCAN+rVV10": {"on_each_member's_sign": {"agree": 3, "disagree": 0}, "on_each_pair's_order": {"agree": 2, "disagree": 0, "too_close_to_tell": 1}, "mean_difference": 0.12, "mean_absolute_difference_as_percent_of_the_mean_size": 6.7, "mean_absolute_difference_in_changes_between_members_as_percent_of_their_mean_size": 14.3}, "ωB97M-V against r²SCAN+rVV10": {"on_each_member's_sign": {"agree": 3, "disagree": 0}, "on_each_pair's_order": {"agree": 2, "disagree": 0, "too_close_to_tell": 1}, "mean_difference": 0.14, "mean_absolute_difference_as_percent_of_the_mean_size": 7.8, "mean_absolute_difference_in_changes_between_members_as_percent_of_their_mean_size": 28.6}, "RPBE against r²SCAN+rVV10": {"on_each_member's_sign": {"agree": 3, "disagree": 0}, "on_each_pair's_order": {"agree": 2, "disagree": 0, "too_close_to_tell": 1}, "mean_difference": 0.663, "mean_absolute_difference_as_percent_of_the_mean_size": 37.1, "mean_absolute_difference_in_changes_between_members_as_percent_of_their_mean_size": 14.3}}}]}